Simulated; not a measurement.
{"material": "Rh on 6H-SiC(0001)", "family": "contacts to silicon carbide", "design": {"semiconductor": "6H-SiC", "face": "(0001)", "contact": "Rh"}, "name": "Rh on 6H-SiC(0001)", "semiconductor": "6H-SiC", "semiconductor_face": "(0001)", "contact": "Rh", "contact_structure": "fcc", "contact_space_group": "Fm-3m", "spin": "none, so any magnetic order is left out", "terminating_element": null, "segregated_element": null, "method": "Periodic cells of alternating semiconductor and contact, each with two interfaces and its own orientation of the contact, which takes the strain. The learned potential PET-MAD chose each cell's endings and arrangement. Our DFT code then relaxed all but the semiconductor's middle in r²SCAN (PAW, 480 eV). A barrier joins r²SCAN's Fermi level to the bulk's HSE06 band edges through the electrostatic potential in that middle, with spin–orbit coupling in the valence edge. It is the named face's, and the interface energy is the mean of that face's and the opposite one's. The interface energy is against the bulk semiconductor and the strained contact, whose strain energy is the learned potential's, at the chemical potentials given, which are in the middle of any range that is left free, and against the pure element for any added atoms. That with no reservoir has each cell at the potentials that favour it least, of those that the two crystals allow. A relaxation has settled once its forces are under 0.12 eV/Å and the next step promises under 0.03 eV, or once they are under 0.35 eV/Å and two steps have gained under 0.03 eV.", "check_against_measurements": {"summary": "This method failed its comparison with measurements on such contacts. Against 8 published barriers of cleanly laid or reacted contacts on bare 6H-SiC, it was 0.39 eV off (root mean square), and 0.18 eV too high on average. Seven more, on oxygen-covered 3C-SiC, were 0.71 eV too low. Over all 15, the difference between two contacts was 0.51 eV off, which is worse than the 0.41 eV of predicting none, and had the right sign in only 12 of 23 pairs that differ by 0.2 eV or more. Most compounds, and interface energies, are unchecked. The calculated gaps are 0.11 to 0.14 eV under the measured ones in Hara's thesis (Kyoto University). So these values are this method's, and aren't known to be a real contact's.", "properties": {}}, "notes": ["on this polar face the barrier is rough, as the potential's slope in the semiconductor's middle is followed in a straight line to the face", "every interface is clean and at 0 K; the search lets the outer 3 to 4 Å of each crystal mix, which for a reactive metal can take up most or all of the contact, as that may be only 11 Å thick", "the search is short and can miss the lowest arrangement, and the barriers have no image lowering or band bending", "the k-mesh is shifted to leave out the zone's centre, so states at a band's very edge aren't sampled; a negative barrier means that the Fermi level lies in the band, and its size is rough", "VASP supplied the band edges' small steps from the k-mesh to the true extrema, and the spin–orbit shift", "the search could add or remove outer atoms, so the element that meets the contact needn't be the one that usually ends this face"], "caution": "Some of these results are doubtful; see the notes after them.", "electron_barrier_eV": 1.63, "hole_barrier_eV": 1.28, "hse06_band_gap_eV": 2.91, "interface_energy_J_per_m2": -0.24, "interface_energy_with_no_reservoir_J_per_m2": 0.34, "values_are": "means over the cells", "cells_without_a_result": 0, "barrier_standard_error_eV": 0.27, "barrier_standard_error_is": "from the 0.27 eV by which such a contact's cells usually scatter", "chemical_potentials_against_the_elements_eV": {"Si": -0.36, "C": -0.36, "Rh": 0.0}, "cells": [{"contact_face": "(111)", "contact_strains_percent": [-0.8, -0.8], "area_angstrom2": 24.6, "formula": "C24Rh22Si29", "electron_barrier_eV": 1.63, "hole_barrier_eV": 1.28, "interface_energy_J_per_m2": -0.24, "rough_electron_barrier_at_the_opposite_face_eV": 1.0, "k_mesh": [6, 6, 1], "largest_force_eV_per_angstrom": 0.066, "relaxation_settled": true, "thickest_mixed_layer_angstrom": 0.9, "contact_atoms": 22, "contact_atoms_over_3.6_angstrom_from_the_semiconductors": 9, "structure_from_the_learned_potential": {"lattice_angstrom": [[0.0, 5.329, 0.0], [-4.615, -2.664, 0.0], [-0.755, 1.33, 35.419]], "species": ["Rh", "Rh", "Rh", "Rh", "Si", "Rh", "Rh", "Rh", "Si", "Si", "Si", "C", "C", "C", "Si", "Si", "Si", "C", "C", "C", "Si", "Si", "Si", "C", "C", "C", "Si", "Si", "Si", "C", "C", "C", "Si", "Si", "Si", "C", "C", "C", "Si", "Si", "Si", "C", "C", "C", "Si", "Si", "Si", "C", "C", "C", "Si", "Si", "Si", "C", "C", "C", "Si", "Si", "Si", "Rh", "Rh", "Rh", "Si", "Rh", "Rh", "Rh", "Rh", "Rh", "Rh", "Rh", "Rh", "Rh", "Rh", "Rh", "Rh"], "cartesian_positions_angstrom": [[-2.298, 2.178, -13.825], [-0.048, 0.908, -13.824], [-2.275, -0.405, -13.821], [-4.618, 0.894, -13.659], [-3.077, 3.554, -12.101], [-0.36, 5.111, -11.274], [-1.172, 2.462, -11.276], [-3.088, 0.418, -11.272], [-1.829, -1.051, -9.731], [-3.074, 2.106, -9.73], [-4.334, -1.06, -9.731], [-3.077, 1.781, -7.866], [-1.545, 4.438, -7.867], [-4.612, -0.892, -7.867], [-3.078, 0.004, -7.236], [-0.006, 5.325, -7.237], [-1.534, 2.662, -7.237], [-3.078, 0.003, -5.347], [-0.004, -0.002, -5.347], [-1.537, 2.663, -5.347], [-0.0, 1.776, -4.715], [-1.54, 4.44, -4.715], [-3.077, 1.776, -4.715], [0.0, 1.776, -2.831], [-1.538, 4.441, -2.831], [-3.077, 1.776, -2.831], [-1.538, 0.888, -2.204], [-3.077, -1.776, -2.204], [0.0, 3.553, -2.204], [-1.538, 0.888, -0.317], [-3.077, -1.776, -0.317], [0.0, 3.553, -0.317], [-3.077, 0.0, 0.314], [0.0, 0.0, 0.314], [-1.538, 2.664, 0.314], [-3.077, 0.0, 2.206], [0.0, 0.0, 2.206], [-1.538, 2.664, 2.206], [-1.538, 0.888, 2.831], [-3.077, -1.776, 2.831], [0.0, 3.553, 2.831], [-1.539, 0.89, 4.717], [-3.077, -1.774, 4.716], [-0.0, 3.554, 4.716], [0.0, 1.777, 5.35], [-1.538, 4.441, 5.35], [-3.078, 1.778, 5.349], [-1.54, 4.438, 7.234], [-3.082, 1.78, 7.233], [-4.613, -0.884, 7.233], [-3.073, 0.005, 7.872], [-0.006, 5.334, 7.872], [-1.54, 2.66, 7.872], [-1.539, 2.649, 9.762], [-3.062, 0.012, 9.763], [-0.016, 0.011, 9.763], [-4.597, -0.874, 10.426], [-1.539, 4.422, 10.427], [-3.095, 1.791, 10.428], [-4.112, -0.613, 12.708], [-3.556, 2.074, 12.71], [-1.544, 3.881, 12.708], [-1.532, 0.895, 13.039], [-0.783, 2.256, 15.016], [-3.081, 0.85, 15.017], [-0.718, 4.894, 15.018], [-3.068, 3.558, 15.008], [-1.526, 3.56, 17.215], [-3.841, 2.234, 17.217], [-1.527, 0.885, 17.202], [-3.832, -0.442, 17.244], [-2.291, 2.223, 19.323], [-4.603, 0.903, 19.434], [-2.289, -0.442, 19.436], [-4.612, -1.781, 19.436]]}, "structure_relaxed_in_r2scan": {"lattice_angstrom": [[0.0, 5.329, 0.0], [-4.615, -2.664, 0.0], [-0.761, 1.317, 35.427]], "species": ["Rh", "Rh", "Rh", "Rh", "Si", "Rh", "Rh", "Rh", "Si", "Si", "Si", "C", "C", "C", "Si", "Si", "Si", "C", "C", "C", "Si", "Si", "Si", "C", "C", "C", "Si", "Si", "Si", "C", "C", "C", "Si", "Si", "Si", "C", "C", "C", "Si", "Si", "Si", "C", "C", "C", "Si", "Si", "Si", "C", "C", "C", "Si", "Si", "Si", "C", "C", "C", "Si", "Si", "Si", "Rh", "Rh", "Rh", "Si", "Rh", "Rh", "Rh", "Rh", "Rh", "Rh", "Rh", "Rh", "Rh", "Rh", "Rh", "Rh"], "cartesian_positions_angstrom": [[-2.291, 2.197, -13.845], [-0.04, 0.898, -13.844], [-2.29, -0.406, -13.842], [-4.616, 0.894, -13.708], [-3.079, 3.553, -12.129], [-0.371, 5.121, -11.267], [-1.173, 2.454, -11.268], [-3.076, 0.423, -11.263], [-1.836, -1.058, -9.728], [-3.075, 2.12, -9.729], [-4.321, -1.06, -9.73], [-3.077, 1.783, -7.866], [-1.545, 4.436, -7.866], [-4.608, -0.892, -7.866], [-3.076, 0.003, -7.235], [-0.003, 5.327, -7.235], [-1.535, 2.662, -7.235], [-3.077, 0.003, -5.345], [-0.003, -0.002, -5.344], [-1.536, 2.663, -5.345], [0.001, 1.776, -4.715], [-1.539, 4.44, -4.715], [-3.077, 1.777, -4.715], [0.0, 1.776, -2.831], [-1.538, 4.441, -2.831], [-3.077, 1.776, -2.831], [-1.538, 0.888, -2.204], [-3.077, -1.776, -2.204], [0.0, 3.553, -2.204], [-1.538, 0.888, -0.317], [-3.077, -1.776, -0.317], [0.0, 3.553, -0.317], [-3.077, 0.0, 0.314], [0.0, 0.0, 0.314], [-1.538, 2.664, 0.314], [-3.077, 0.0, 2.206], [0.0, 0.0, 2.206], [-1.538, 2.664, 2.206], [-1.538, 0.888, 2.831], [-3.077, -1.776, 2.831], [0.0, 3.553, 2.831], [-1.539, 0.889, 4.719], [-3.077, -1.775, 4.716], [-0.0, 3.554, 4.717], [0.0, 1.778, 5.348], [-1.539, 4.441, 5.348], [-3.078, 1.778, 5.348], [-1.54, 4.44, 7.235], [-3.08, 1.78, 7.236], [-4.613, -0.884, 7.236], [-3.074, 0.005, 7.87], [-0.005, 5.334, 7.869], [-1.539, 2.663, 7.869], [-1.539, 2.652, 9.768], [-3.063, 0.013, 9.77], [-0.015, 0.013, 9.766], [-4.602, -0.876, 10.415], [-1.538, 4.429, 10.418], [-3.093, 1.791, 10.418], [-4.088, -0.591, 12.701], [-3.565, 2.097, 12.708], [-1.537, 3.874, 12.707], [-1.524, 0.906, 13.02], [-0.771, 2.247, 14.996], [-3.078, 0.86, 14.994], [-0.733, 4.894, 15.014], [-3.061, 3.551, 14.994], [-1.526, 3.559, 17.203], [-3.842, 2.219, 17.197], [-1.529, 0.881, 17.193], [-3.837, -0.456, 17.219], [-2.295, 2.211, 19.321], [-4.601, 0.896, 19.415], [-2.291, -0.457, 19.414], [-4.616, -1.787, 19.413]]}}], "notes_on_the_results": {"notes": ["a negative interface energy may mean that the two crystals gain by reacting, or may come from where a free chemical potential was put in its range. The barrier is that of the arrangements found, and another search could give a different one", "the search could add or remove atoms at the chemical potentials given, as if from a reservoir, and the interface energy includes what that gained; had the two crystals been their only source, with pure elements left over, the same cells would give 0.34 J/m², or less if those elements reacted in turn"]}, "run_times": ["structure search with the learned potential PET-MAD, 5 runs (75 to 194 atoms): 478 to 1,155 s each on 16 vCPUs (AMD EPYC).", "r²SCAN relaxation in our DFT code (75 atoms): 75 s on 16 vCPUs (AMD EPYC).", "r²SCAN single point in our DFT code (75 atoms): 220 s on 16 vCPUs (AMD EPYC)."]}